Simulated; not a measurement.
{"formula": "Sb2Te3", "space_group": "R-3m", "property": "a dopant's or impurity's charge states, levels and formation energy", "of": {"defect": "Cr on Sb's site"}, "series": ["Guests on Sb's site in Sb2Te3 (R-3m)", "Cr on Sb's site in different crystals"], "results": {"r²SCAN+rVV10": {"method": {"name": "r²SCAN+rVV10 supercell at one k-point, searched from several starting structures in PBEsol, corrected for its size, and set against HSE06's band edges, with the energies of the states that are stable or nearly so from a larger supercell of 95 atoms at four k-points", "program": "VASP 6.6.1 for the supercells and the alignment of the band edges, and our DFT code for the host's permittivities, gap in HSE06 and competing phases, with our own scripts for the search, the relaxations and the size correction", "known_error": "As it's run here, against 45 measured levels of 3d metals on a site (19 in Si or Ge), this method was 0.21 eV off on average, or 17% of the gap (101% at worst), and mostly too high, where guessing mid-gap is 24% off. Any that it didn't find in the gap (8) count as at its edge. That missed our pass mark, since it often mistook the change from one guest to another. As it's run here, 30 levels of 3d metals were 0.19 eV from measured ones on average, or 22% of their mean depth, and mostly too high. Any that it didn't find in the gap (1) count as at its edge. For impurities of all sorts it missed our pass mark in Ge, since it lacked over a fifth of the levels and it often mistook the change from one guest to another: 29 levels were 24% of the gap off on average, and mostly too high. The tests of the method as it's run here weren't blind: the calculation, and our rules for which values count, were refined after results on those cases had been seen, though nothing was fitted to them. With earlier builds and no larger supercell, a blind test passed our mark on 28 levels of Ti to Cu, nearly all in tetrahedral semiconductors, whose depths were 0.18 eV from measured ones on average (21% of the mean depth), though both in gaps of over 3.5 eV were 0.8 eV too high. Formation energies were checked only for 8 interstitial 3d metals in Si, and were 0.43 eV (16%) from measured ones on average, and mostly too low.", "formation_energies": "They are VASP's, all shifted by under 0.01 eV, which is our DFT code's difference from it on single points at a charge of 0, each with its own elements. That is because VASP's PAW files here are lighter."}, "values": {"host_band_gap_in_HSE06_eV": 0.43, "stable_charges": [0], "further_charges_may_be_stable": true, "transition_levels": [], "formation_energy_with_fermi_level_at_valence_band_top_eV": {"0": 0.29}, "formation_energy_with_fermi_level_in_mid_gap_eV": 0.29, "growth_for_these_energies": {"favours_the_defect": "most", "chemical_potentials_from_elements_at_0_K_eV": {"Cr": -0.82, "Sb": 0.0}, "in_equilibrium_with": ["solid Cr₂Te₃ from the Materials Project"]}, "unpaired_electrons": {"0": 3}}, "bader_charges": {"method": "Bader's partition of r²SCAN+rVV10's density in our DFT code, on VASP's structures and spins, in units of e. They are usually much smaller than formal charges.", "by_the_cell's_charge": {"0": {"guest": 1.02, "atom_that_it_replaces": 0.59, "nearest_neighbours": [{"element": "Te", "count": 6, "mean_charge": -0.5, "in_the_perfect_crystal": -0.42}]}}}, "second_code": {"method": "Our DFT code repeated the stable states in r²SCAN+rVV10 as single points on VASP's structures and spins, with its own PAW files and its own energies of the elements. It then searched each for a lower electronic state, with the spin free and the atoms held. The structures, the band edges, any change in a larger supercell and any hydrogen-like estimate are taken from the first calculation, so those aren't checked.", "formation_energy_from_the_elements_in_mid_gap": {"VASP_eV": -0.53, "dft_eV": -0.53, "difference_as_percent": 0.0}, "search_by_charge": {"0": "It found no state more than 0.05 eV lower."}}}, "HSE06": {"method": {"name": "HSE06 supercell at one k-point, with the atoms relaxed from where r²SCAN+rVV10 left them after a search in PBEsol, and corrected for its size, with r²SCAN+rVV10's changes of energy in a larger supercell of 95 atoms at four k-points", "program": "Our DFT code, after the semilocal runs in VASP 6.6.1, with our own scripts for the search, the relaxations and the size correction", "known_error": "As it's run here, against 45 measured levels of 3d metals on a site (19 in Si or Ge), this method was 0.18 eV off on average, or 16% of the gap (101% at worst), where guessing mid-gap is 24% off. Any that it didn't find in the gap (7) count as at its edge. That missed our pass mark, since it often mistook the change from one guest to another. As it's run here, 30 levels of 3d metals were 0.18 eV from measured ones on average, or 21% of their mean depth. Any that it didn't find in the gap (5) count as at its edge. For impurities of all sorts it missed our pass mark in Ge, since it lacked over a fifth of the levels and it often mistook the change from one guest to another: 30 levels were 24% of the gap off on average, and mostly too high. The tests of the method as it's run here weren't blind: the calculation, and our rules for which values count, were refined after results on those cases had been seen, though nothing was fitted to them."}, "values": {"host_band_gap_eV": 0.47, "stable_charges": [0, -1], "transition_levels": [{"charges": "0/-1", "above_valence_band_eV": 0.17, "below_conduction_band_eV": 0.31}], "capture_of_a_carrier": {"charge_before": 0, "captures": "electron", "zero_phonon_line_eV": 0.31, "relaxation_energy_eV": null, "mean_phonon_energy_meV": null, "huang_rhys_factor": null, "classical_barrier_to_nonradiative_capture_eV": null, "emission_peak_if_radiative_eV": null, "emission_width_at_300_K_eV": null}}}, "DD-RSH-CAM": {"method": {"name": "DD-RSH-CAM supercell at one k-point, with the atoms relaxed from where r²SCAN+rVV10 left them after a search in PBEsol, and corrected for its size, with r²SCAN+rVV10's changes of energy in a larger supercell of 95 atoms at four k-points", "program": "Our DFT code, after the semilocal runs in VASP 6.6.1, with our own scripts for the search, the relaxations and the size correction", "known_error": "As it's run here, against 42 measured levels of 3d metals on a site (19 in Si or Ge), this method was 0.23 eV off on average, or 19% of the gap (89% at worst), where guessing mid-gap is 24% off. Any that it didn't find in the gap (7) count as at its edge. That missed our pass mark, since it often mistook the change from one guest to another. It gave no value for 3 more. As it's run here, 27 levels of 3d metals were 0.44 eV from measured ones on average, or 51% of their mean depth. We count that as a miss. Any that it didn't find in the gap (7) count as at its edge. It gave no value for 3 more, which may be the harder ones. For impurities of all sorts it missed our pass mark in Ge, since it lacked over a fifth of the levels and it often mistook the change from one guest to another: 30 levels were 23% of the gap off on average, and mostly too high. The tests of the method as it's run here weren't blind: the calculation, and our rules for which values count, were refined after results on those cases had been seen, though nothing was fitted to them."}, "values": {"host_band_gap_eV": 0.28, "stable_charges": [0, -1], "further_charges_may_be_stable": true, "transition_levels": [{"charges": "0/-1", "above_valence_band_eV": null, "below_conduction_band_eV": null}]}}}, "agreement": "The functionals r²SCAN+rVV10, HSE06 and DD-RSH-CAM disagree on whether this defect can turn negative (an acceptor level): in r²SCAN+rVV10 it is stable at a charge of 0; in HSE06 and DD-RSH-CAM at 0 and −1. A level counts here however deep it is, and needn't dope the crystal. In r²SCAN+rVV10 a state at a disputed charge isn't counted, so that difference may not be real. Further charges may be stable in r²SCAN+rVV10 and DD-RSH-CAM. No level has a value in two of them. Levels that aren't settled in DD-RSH-CAM are left out of this comparison, and may differ more. These results aren't independent: the hybrids start from r²SCAN+rVV10's structures and spins, or from each other's, and try no other charge, and r²SCAN+rVV10 takes HSE06's band edges.", "formation_energy_from_the_elements_in_mid_gap": {"about": "The guest comes from its element at 0 K, and any atom that it replaces returns to its own, so no compound limits their chemical potentials. The Fermi level is in the middle of HSE06's gap, and each method has its own lowest charge there. The elements have r²SCAN's structures and magnetic orders in each method, but for weak moments and moves worth under 0.05 eV, and any change that r²SCAN found in a larger supercell is added in each. Unless it's noted otherwise, the r²SCAN and rev-vdW-DF2 values are VASP's, shifted by our DFT code's difference from it on single points in r²SCAN. The HSE06 value comes from the same code and supercells as its levels, with no dispersion forces. The rev-vdW-DF2 value comes from single points in VASP on r²SCAN's structures and spins, at each charge within 0.5 eV of the lowest in r²SCAN. HSE06's and rev-vdW-DF2's formation energies haven't been checked against measurements. The charge in mid-gap is 0 in r²SCAN+rVV10, −1 in HSE06, 0 in rev-vdW-DF2. HSE06's value rests on elemental Cr, and a hybrid is poorly suited to a magnetic metal.", "r²SCAN+rVV10": {"program": "VASP, shifted towards our DFT code", "charge": 0, "energy_eV": -0.53}, "HSE06": {"program": "our DFT code", "charge": -1, "energy_eV": -0.89, "by_charge_with_fermi_level_at_valence_band_top_eV": {"0": -0.82, "−1": -0.66}}, "rev-vdW-DF2": {"program": "VASP, shifted towards our DFT code", "charge": 0, "energy_eV": 0.06}, "agreement": {"on_the_sign": "too near zero to tell", "spread_eV": 0.95, "spread_as_percent_of_the_mean_size": 193}}, "explaining_quantities": {"about": "These are for the first supercell, and the charges that came out stable, except those whose energy is only an estimate. Each functional relaxes from the last one's structure, and stops once it's predicted to gain under 8 meV more (16 in r²SCAN, after its first step), so distances may be a few hundredths of an Å off its own minimum, or still the last one's. One k-point can split bonds that should be equal, by as much as 6% for a soft centre in a narrow gap, and so a splitting of that size doesn't show a real distortion. A guest's move off its site may be false too. Orbitals are Kohn–Sham ones at the supercell's one k-point, which misses the band edges, and count from that functional's own valence-band top with no correction for the cell's charge, so they aren't transition levels. The nearest atoms needn't all be bonded.", "host_band_edges_on_r²SCAN+rVV10's_structure_with_the_mean_potentials_aligned": {"r²SCAN+rVV10": {"valence_band_top_eV": 0.0, "conduction_band_bottom_eV": 0.26}, "HSE06": {"valence_band_top_eV": -0.16, "conduction_band_bottom_eV": 0.27}}, "host_static_permittivity_in_r²SCAN_principal_values": [32.1, 232.4, 232.4], "r²SCAN+rVV10": {"moments_and_shares": "within VASP's atomic spheres", "nearest_atoms_of_the_replaced_atom_Å": {"Te": [2.98, 3.01, 3.02, 3.16, 3.17, 3.17]}, "by_charge": {"0": {"nearest_atoms_Å": {"Te": [2.78, 2.8, 2.81, 2.83, 2.83, 2.84]}, "guest_off_its_site_Å": 0.29, "largest_move_of_a_host_atom_Å": 0.42, "the_cell's_moment_μB": 3, "moment_on_the_guest_μB": 3.0, "highest_filled_orbital": {"eV": -0.28, "percent_on_the_guest": 4}, "lowest_empty_orbital": {"eV": 0.3, "percent_on_the_guest": 44}}}}, "HSE06": {"moments_and_shares": "Hirshfeld's and Voronoi's, in our DFT code", "nearest_atoms_of_the_replaced_atom_Å": {"Te": [2.97, 3.0, 3.0, 3.15, 3.16, 3.16]}, "by_charge": {"0": {"nearest_atoms_Å": {"Te": [2.79, 2.81, 2.81, 2.83, 2.83, 2.83]}, "guest_off_its_site_Å": 0.3, "largest_move_of_a_host_atom_Å": 0.41, "the_cell's_moment_μB": 3, "moment_on_the_guest_μB": 3.38, "highest_filled_orbital": {"eV": -0.29, "percent_on_the_guest": 2}, "lowest_empty_orbital": {"eV": 0.61, "percent_on_the_guest": 20}}, "-1": {"nearest_atoms_Å": {"Te": [2.81, 2.83, 2.92, 2.96, 2.96, 3.03]}, "guest_off_its_site_Å": 0.19, "largest_move_of_a_host_atom_Å": 0.3, "the_cell's_moment_μB": 4, "moment_on_the_guest_μB": 3.83, "highest_filled_orbital": {"eV": -0.18, "percent_on_the_guest": 14}, "lowest_empty_orbital": {"eV": 0.67, "percent_on_the_guest": 1}}}}, "DD-RSH-CAM": {"moments_and_shares": "Hirshfeld's and Voronoi's, in our DFT code", "nearest_atoms_of_the_replaced_atom_Å": {"Te": [2.97, 3.0, 3.01, 3.16, 3.17, 3.17]}, "by_charge": {"-1": {"is_settled": false, "nearest_atoms_Å": {"Te": [2.85, 2.88, 2.96, 2.98, 3.0, 3.05]}, "guest_off_its_site_Å": 0.19, "largest_move_of_a_host_atom_Å": 0.26, "the_cell's_moment_μB": 4, "moment_on_the_guest_μB": 3.88, "highest_filled_orbital": {"eV": -0.28, "percent_on_the_guest": 2}, "lowest_empty_orbital": {"eV": 0.49, "percent_on_the_guest": 1}}}}}, "structure": {"host": {"relaxed_in": "r²SCAN+rVV10", "relaxed_by": "our DFT code", "cell": {"a": 4.286, "c": 30.922}, "sites": [["Sb", "6c", 0, 0, 0.3973], ["Te", "3a", 0, 0, 0], ["Te", "6c", 0, 0, 0.2145]], "starting_structure": "a measured one from the Crystallography Open Database"}, "defect_in_r²SCAN+rVV10": {"supercell_vectors_Å": [[10.716, -3.712, 0.0], [-4.286, 2.475, -10.307], [0.0, 14.849, 0.0]], "the_16_nearest_atoms_from_the_guest_by_charge_Å": {"0": [["Te", 0.0, 2.18, 1.73], ["Te", 1.91, -1.09, 1.74], ["Te", -1.92, -1.11, 1.73], ["Te", -2.0, 1.17, -1.62], ["Te", 2.02, 1.18, -1.6], ["Te", 0.03, -2.32, -1.64], ["Sb", -2.08, -3.68, 0.25], ["Sb", -4.23, 0.02, 0.25], ["Sb", 4.25, 0.01, 0.29], ["Sb", -2.13, 3.68, 0.29], ["Sb", 2.16, -3.69, 0.24], ["Sb", 2.16, 3.69, 0.29], ["Sb", 0.02, 2.51, -3.69], ["Sb", -2.12, -1.22, -3.75], ["Sb", 2.17, -1.22, -3.72], ["Te", -4.26, -2.44, -1.71]]}}}, "notes": {"on all the methods": ["Charges from +3 to −1 were calculated, in a supercell of 50 atoms whose images lie 11.3 Å apart. There, at one mean-value k-point, away from Γ, VASP relaxed 49 defect structures with PBEsol, and then, with r²SCAN+rVV10, the best at each charge that the defect held. A relaxation stops, often at its first step in the second functional, once it is predicted to gain under 4 meV more in the first or 8 meV in the second (16 after its first step), and that gain is counted. One that runs out of steps may have up to 50 meV left. The size correction (after Kumagai and Oba) uses a static permittivity of 32 to over 200 by axis. Across a direct gap of only 0.29 eV that permittivity may be too large, and so the correction too small. It may also be unconverged. Of the structures in PBEsol, 16 began from random distortions, at charges of 0 and −1, and eleven of these came to no usable end. Where PBEsol left other forms near the best there, the lowest few were relaxed in r²SCAN+rVV10 too. That stage found no clearly lower state that is counted.", "Only the nearest neighbours are listed, so longer bonds may be left out.", "Every value leaves out spin–orbit coupling, which in r²SCAN+rVV10 narrows the host's gap by 0.16 eV (59%).", "The host was relaxed with its symmetry kept. On a coarser k-mesh that both codes took, VASP's gap with the supercell's PAW files differs from our DFT code's in HSE06 by −0.080 eV (−18.4%), and in DD-RSH-CAM by −0.078 eV (−27.9%). The conduction-band bottom is set by our DFT code's gap, so depths below it from VASP's cells would change by as much against VASP's own.", "DD-RSH-CAM's share of exact exchange comes from the electronic permittivity in r²SCAN, and wasn't made self-consistent. Fitted to the screening in the random-phase approximation on r²SCAN's bands, its inverse range is 1.18 Å⁻¹.", "Spin–orbit coupling closes the host's gap in r²SCAN, or nearly does, and may invert its bands, so that gap's change may understate how far the edges move.", "The search can still miss a lower structure. In 91 settled defects of a random sample, twelve further random starting structures at each charge that they held lowered the least energy at some Fermi level by over 0.1 eV in 11, in r²SCAN's first supercell. The median of those falls was 0.4 eV (17% of the gap), and the largest 1.9 eV. Counting unstable charges too, 27 of 424 states fell by over 0.1 eV. This record's values include no such further random structures.", "To scale any error here, 0.1 eV is 23% of this crystal's gap in HSE06. The tests and other runs of ours that the methods' notes cite mostly used earlier builds of the programs."], "on r²SCAN+rVV10": ["Aligned by the mean electrostatic potential, HSE06's valence-band top lies 0.16 eV below r²SCAN+rVV10's, and its conduction-band bottom 0.02 eV above r²SCAN+rVV10's, whose gap is 0.26 eV with the supercell's settings. Unless it is said below, a deep level stays put while those edges move, so its depth changes by that edge's shift.", "With r²SCAN+rVV10, VASP also relaxed the states that are stable or nearly so in a larger supercell, of 95 atoms whose images lie 14.9 Å apart, and corrected them likewise. That changed their energies by +0.04 eV at 0. In that cell they and the perfect crystal were last relaxed with four k-points in place of one, which by itself changed their energies by up to 0.18 eV. The results include those changes, while the structures are the first cell's. Any other charge takes the change of the nearest one that was repeated. Counting from the valence-band top, the first cell alone gave no level in the gap.", "The defect is neutral at every Fermi level, with no level in the gap.", "At a charge of 0, with three unpaired electrons and 85% of the atoms' spin on one Cr, it has 6 Te at 2.78 to 2.84 Å, where Sb had 6 Te at 3.00 to 3.17 Å, and lies 0.3 Å off the site.", "At a charge of −1 at least one starting structure didn't settle, or moved atoms too far out for this cell, and is left out. Where Cr has a partly filled d or f shell, its levels are less sure, since r²SCAN misplaces such a shell.", "These further numbers aren't settled. A state at a charge of −1 isn't counted, since a carrier is too loosely held for this method to be trusted on its energy. If it is counted, then by r²SCAN+rVV10's own states, at +3, +1, 0 and −1, (0/−1) lies 0.06 eV below the conduction-band bottom. A carrier in a wide orbital is counted from its band edge there, and moves with it from r²SCAN to HSE06. The energy of so spread an electron depends on the cell. At its one k-point, the perfect crystal's lowest empty level lies 0.10 eV above the conduction-band bottom.", "No formation energy is given at a charge of +3 or +1, where the spin that lay lowest in PBEsol had some of its charge in a band, so that the one that was kept may be an excited state.", "The chemical potentials rest on energies at 0 K in r²SCAN+rVV10, by our DFT code, of the elements, the host and any competing phases, each relaxed within its symmetry and searched for lower magnetic states in small cells. Those phases were picked from lists of known and predicted crystals by earlier calculations and learned potentials' estimates, so one may have been missed. Unmeasured cells that seem to be only the host with a little of the guest weren't counted.", "The formation energy depends only on the difference between the two chemical potentials, and other pairs may give the same."], "on HSE06": ["Our DFT code then relaxed the perfect cell and six of the defect's structures in HSE06, on the same lattice but without dispersion forces. The perfect cell's atoms moved by up to 0.04 Å, which gained 0.04 eV, and the defect's structures were given the same moves beforehand. The valence-band top and the gap of 0.47 eV are HSE06's by our DFT code for the crystal's own cell, whose atoms were relaxed likewise, but on a k-mesh and with its symmetry kept. That widened the gap by 0.04 eV.", "At each structure's end our DFT code searched for a lower electronic state, with the net spin free. The atoms were held in that search, so it can miss a state that is lower only once they have moved. At a charge of +1 it found a state 2.33 eV lower, with a net moment of 2.0 μB, which isn't counted, since a carrier is in a band or a wide orbital there, which gains too much by exchange with itself in so small a cell.", "With r²SCAN+rVV10, VASP also relaxed the states that are stable or nearly so in a larger supercell, of 95 atoms whose images lie 14.9 Å apart, and corrected them likewise. That changed their energies by +0.04 eV at 0. In that cell they and the perfect crystal were last relaxed with four k-points in place of one, which by itself changed their energies by up to 0.18 eV. HSE06 wasn't run in that cell, and its energies at those charges are given the same changes. Any other charge takes the change of the nearest one that was repeated.", "As the Fermi level rises through the gap, the defect's charge goes from 0 to −1. (0/−1) lies 0.17 eV above the valence-band top and 0.31 eV below the conduction-band bottom. No positive state was found to be stable in the gap.", "Counting from the valence-band top, the study from r²SCAN+rVV10's energies, in HSE06's gap of 0.43 eV on r²SCAN's structure, has no level in the gap.", "At a charge of 0, with three unpaired electrons and 85% of the atoms' spin on one Cr, it has 6 Te at 2.79 to 2.83 Å, where Sb had 6 Te at 2.99 to 3.16 Å, and lies 0.3 Å off the site. At a charge of −1, with four unpaired electrons and 91% of the atoms' spin on one Cr, it has 6 Te at 2.81 to 3.03 Å, where Sb had 6 Te at 2.99 to 3.16 Å.", "In HSE06 some of the charge is in a band at a charge of +3, so that state is left out.", "The defect's own relaxation in HSE06 gained 0.05 eV at +1, 0.02 eV at 0 and 0.05 eV at −1.", "At a charge of 0 the defect can capture an electron from the conduction-band bottom, which frees 0.31 eV. The atoms then move, by 4.6 amu^½ Å in mass-weighted distance. Any error in HSE06's gap passes into these energies. With the atoms held, the captured electron's level lies near its band as the supercell's own run has that, which needn't be at the edge from which these energies count. So it may be mixed with that band's states, which would weaken the forces, and the relaxation energy, the phonons' energy, the Huang–Rhys factor, the barrier and any emission aren't settled. This isn't the light of a transition within Cr's own d or f shells, which wasn't calculated. This hybrid's light, as it's calculated here, wasn't checked against measurement. This capture's relaxation rests on one k-point in the first supercell, and has no usable check on more. ", "At a charge of −1 at least one starting structure didn't settle, or moved atoms too far out for this cell, and is left out. Where Cr has a partly filled d or f shell, its levels are less sure, since its starting structures and spins come from semilocal functionals, and a hybrid too can misplace such a shell."], "on DD-RSH-CAM": ["Our DFT code then relaxed the perfect cell and six of the defect's structures in DD-RSH-CAM, on the same lattice but without dispersion forces. The perfect cell's atoms moved by up to 0.01 Å, which gained 0.00 eV, and the defect's structures were given the same moves beforehand. The valence-band top and the gap of 0.28 eV are DD-RSH-CAM's by our DFT code for the crystal's own cell, whose atoms were relaxed likewise, but on a k-mesh and with its symmetry kept. That hardly changed the gap. DD-RSH-CAM's share of exact exchange falls from 100% at short range to 3% at long range, which is the inverse of the crystal's electronic permittivity, and is half way between at 0.4 Å.", "At each structure's end our DFT code searched for a lower electronic state, with the net spin free. The atoms were held in that search, so it can miss a state that is lower only once they have moved. For the states that count it found none more than 0.03 eV lower.", "With r²SCAN+rVV10, VASP also relaxed the states that are stable or nearly so in a larger supercell, of 95 atoms whose images lie 14.9 Å apart, and corrected them likewise. That changed their energies by +0.04 eV at 0. In that cell they and the perfect crystal were last relaxed with four k-points in place of one, which by itself changed their energies by up to 0.18 eV. DD-RSH-CAM wasn't run in that cell, and its energies at those charges are given the same changes. Any other charge takes the change of the nearest one that was repeated.", "As the Fermi level rises through the gap, the defect's charge goes from 0 to −1. (0/−1) isn't settled: at a charge of 0, a further hole may well be held like the one before it, but this method can't show by how much. It isn't known whether the defect can turn positive.", "Counting from the valence-band top, the study from r²SCAN+rVV10's energies, in HSE06's gap of 0.4 eV, has no level in the gap.", "At a charge of −1, with four unpaired electrons and 94% of the atoms' spin on one Cr, it has 6 Te at 2.85 to 3.05 Å, where Sb had 6 Te at 2.99 to 3.17 Å.", "In DD-RSH-CAM some of the charge is in a band at a charge of +3 and +1, so those are left out.", "The defect's own relaxation in DD-RSH-CAM gained 0.02 eV at 0 and 0.07 eV at −1.", "At a charge of −1 at least one starting structure didn't settle, or moved atoms too far out for this cell, and is left out. Where Cr has a partly filled d or f shell, its levels are less sure, since its starting structures and spins come from semilocal functionals, and a hybrid too can misplace such a shell.", "These further numbers aren't settled. By DD-RSH-CAM's own states, at +3, +1, 0 and −1, (0/−1) lies 0.22 eV inside the valence band."]}, "run_times": ["HSE06 single point, with a search for lower states, in our DFT code, 2 runs (50 atoms): 577 to 1,339 s each on 8 vCPUs (AMD EPYC, Intel Xeon).", "HSE06 relaxation, with a search for lower states, in our DFT code, 7 runs (50 atoms): 292 to 3,010 s each on 8 vCPUs (AMD EPYC, Intel Xeon).", "HSE06 band edges of the host in our DFT code, 2 runs (5 atoms): 10 to 24 s each on 16 vCPUs (AMD EPYC, Intel Xeon).", "HSE06 relaxation of the host's own cell in our DFT code (5 atoms): 22 s on 8 vCPUs (Intel Xeon).", "DD-RSH-CAM single point, with a search for lower states, in our DFT code (50 atoms): 412 s on 8 vCPUs (AMD EPYC).", "DD-RSH-CAM relaxation, with a search for lower states, in our DFT code, 7 runs (50 atoms): 526 to 6,538 s each on 8 vCPUs (AMD EPYC, Intel Xeon).", "DD-RSH-CAM band edges of the host in our DFT code, 2 runs (5 atoms): 15 to 34 s each on 16 vCPUs (AMD EPYC, Intel Xeon).", "DD-RSH-CAM relaxation of the host's own cell in our DFT code (5 atoms): 43 s on 8 vCPUs (Intel Xeon).", "HSE06 single point of a reference in our DFT code, 2 runs (2 atoms): 23 to 29 s each on 8 vCPUs (AMD EPYC).", "r²SCAN+rVV10 single point, with a search for lower states, in our DFT code, 2 runs (50 atoms): 118 to 129 s each on 8 vCPUs (Intel Xeon).", "r²SCAN+rVV10 single point of a reference in our DFT code, 2 runs (2 atoms): 6 to 8 s each on 8 vCPUs (AMD EPYC, Intel Xeon)."]}